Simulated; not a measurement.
{"formula": "YScPt4Al2", "space_group": "P-6m2", "property": "optical response and colour of a metal", "method": {"name": "r²SCAN", "program": "dft", "known_error": "In our tests on 21 metals, its reflectance near 633 nm missed the measured one by 4 percentage points in the median, but by 19 to 28 in copper, TiN and AuAl₂, and in an earlier test by 38 in VN."}, "notes": ["The spectrum is that of independent particles, without local fields or spin–orbit coupling. The free electrons' damping isn't calculated, but taken as 0.1 eV. The transitions between bands are smeared by 0.1 eV, and their lifetimes, which would smooth peaks and dips, are left out.", "A reflectance is a flat surface's at normal incidence, and the colour is that of its mirror reflection in daylight. They and ε are means over polarisations. The film is free-standing and has that mean ε, and the sunlight is AM1.5G. The sphere is far smaller than the wavelength, and a value for a range is a mean over photon energy. The dip is the lowest clear local minimum from 390 to 750 nm, and its place is only rough.", "The lowest plasmon is taken as the first energy at which ε₁ rises through zero with an ε₂ under 2, or under 5 if that zero is sharp. The strongest peak of energy loss can lie far higher. Over 8 eV ε₁ often grazes zero, so the plasmon can be many eV wide, and another zero could have counted. Its energy hasn't been tested against measurement."], "values": {"unscreened_plasma_energy_of_free_electrons_eV": 4.6, "least_unscreened_plasma_energy_over_polarisations_eV": 3.55, "polarisation_of_plasmon_and_onset": "across c", "lowest_plasmon_eV": 12.87, "interband_onset_eV": null, "reflectance_percent": {"450 nm": 44, "550 nm": 46, "633 nm": 53, "650 nm": 54}, "permittivity_at_633_nm": {"ε1": -1.7, "ε2": 13}, "dip_in_reflectance": {"wavelength_nm": 480, "reflectance_percent": 40}, "interband_ε2": {"0.5 eV": 75, "0.75 eV": 46, "1 eV": 29, "1.25 eV": 20, "1.5 eV": 13, "2 eV": 13, "3 eV": 12, "5 eV": 8.1}, "plasmonic_quality_−ε1/ε2_at_633_nm": 0.13, "colour_CIELAB": {"L*": 74, "a*": 6, "b*": 4, "C*": 7}, "sunlight_absorbed_by_an_opaque_piece_percent": 41, "daylight_through_a_10_nm_film_percent": 35, "width_of_hyperbolic_range_eV": 0.0, "absorption_of_a_small_sphere_in_water_um2_per_um3": {"400 to 700 nm": 19, "700 to 1350 nm": 6.1}, "mean_interband_ε2_from_800_to_2500_nm": 35}, "structure": {"cell": {"a": 4.272, "c": 9.017}, "sites": [["Y", "1a", 0, 0, 0], ["Sc", "1d", "1/3", "2/3", 0.5], ["Pt", "2g", 0, 0, 0.3449], ["Pt", "2h", "1/3", "2/3", 0.1749], ["Al", "2i", "2/3", "1/3", 0.2583]], "relaxed_in": "r²SCAN", "starting_structure": "a calculated one from the Open Quantum Materials Database"}, "ground_state": {"method": "r²SCAN", "program": "dft", "energy_above_hull_meV_per_atom": 23, "magnetic_order": "none"}, "notes_on_the_results": {"notes": ["The free electrons' plasma energy is 4.60 eV (5.0 across c and 3.6 along c). The plasmon is given for light polarised across c, where the crystal conducts best. That polarisation's ε₁ first rises through zero at 2.37 eV, but with an ε₂ of 8.4 that is too damped to count as a plasmon. The lowest zero that is sharp, or has little loss, is the plasmon at 12.87 eV. By axis, the lowest plasmons are: none under 8 eV (a zero at 2.37 eV is too damped) across c and 6.92 eV (a zero at 1.00 eV is too damped) along c.", "Up to 8 eV, the mean ε₂ of the transitions between bands has a local peak of 8.7 at 5.2 eV. For light polarised across c, the ε₂ of the transitions between bands is already over 1 at 0.3 eV, the lowest energy that is looked at, so no onset is given. A clear window, in which it stays under 1 just above the plasmon, is looked for only where the plasmon lies under 5 eV.", "At 633 nm, by axis, ε is −5.5 + 11i across c and 5.9 + 17i along c. Depending on the polarisation, it reflects 57% across c and 47% along c, a contrast of 10 points.", "Between 0.5 and 5 eV, a small sphere of it in water absorbs with its most prominent peak at 2.36 eV, where its cross-section for each volume is 21 μm² per μm³ and ε is −0.21 + 8.4i for the polarisation that absorbs most. By 5 eV that cross-section has risen further, to 49. The sphere's plasmon needs ε₁ near −3.5 and a small ε₂.", "From 1.00 eV to 2.37 eV, ε₁ is negative for one polarisation and positive for another, and that is the widest of several such stretches. But to count as hyperbolic it has to be larger in size than ε₂ in both, and no such range is 0.05 eV wide. Within that stretch it comes nearest at 1.52 eV, where ε is −12 + 13i across c and 7.8 + 16i along c."]}, "run_times": {"this_property": ["r²SCAN single point with independent-particle optics (8 atoms, 500 k-points, 125 bands, k·p interpolation between the k-points): 64 s on 4 vCPUs (AMD EPYC)."]}}